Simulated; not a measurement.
{"series": "Core levels after a step on α-cristobalite SiO₂(101) with 4.9 single silanols per nm²: first a precursor of Mo binds at O–H and loses Cl as HCl; and in this step H₂O replaces the grafted group's Cl with OH, releasing HCl", "what_changes": "the rest of the precursor", "about": "These values are gathered from the members' own records, and the series may have further members that aren't given here. A pair of members is compared in the methods that have both. The methods disagree on it if two put it in opposite orders, each by more than any stated margin, and it's otherwise too close to tell if one is within that margin. Signs are counted likewise. A percentage is null where the mean size is within the margin. Agreement between methods doesn't show that they're right.", "quantities": [{"quantity": "Mo 3d5/2 binding energy from the clean face's vacuum level, in eV", "methods_and_checks": ["Plane-wave PAW DFT in VASP 6.6.1, as the difference of total energies with and without a core hole, corrected on a surface for the hole's periodic images. Each functional takes the same structure, which r²SCAN+rVV10 in our DFT code relaxed, mostly from a learned potential's proposal. Each element's binding energies are tied to one measured line, so the functionals' agreement on their size shows little, and it's their changes between members that test them. The runs have a frozen core, and on our test molecules r²SCAN's 2p shifts of Al, Si, P and S were on average 6 to 7% larger than all-electron PySCF's, by up to 0.6 eV, and some metals' were off by as large a share or more. A small shift whose initial- and final-state parts nearly cancel can be off by a larger one. A member with unlike atoms of an element gives the sort that its note names. Unless the quantity names an element, that atom can be of another element from one member to the next, as the one that binds comes first. Outside metals each face has its own zero, its vacuum level, so a change of binding energy between faces includes that of their potentials, and spectra wouldn't show it as it stands. Members can differ in their site and coverage, and their own records have the known errors."], "members": [{"member": "MoCl₅", "note": "3d5/2 of Mo in Cl3HMoO, bonded to O and 3 Cl, and to O of the surface; its own record has a doubt; its sort is unchecked against measurements", "r²SCAN": 238.38, "HSE06": 239.17, "PBEsol": 237.8}, {"member": "MoOCl₄", "note": "3d5/2 of Mo in Cl2HMoO2, bonded to 2 O and 2 Cl, and to O of the surface; its own record has a doubt; its sort is unchecked against measurements. Its energy was slow to settle, probably as electrons drifted into a level that the hole pulls down, so every functional's value may include some or all of that transfer.", "HSE06": 239.9, "PBEsol": 238.52}]}, {"quantity": "Cl 2p3/2 binding energy from the clean face's vacuum level, in eV", "methods_and_checks": ["Plane-wave PAW DFT in VASP 6.6.1, as the difference of total energies with and without a core hole, corrected on a surface for the hole's periodic images. Each functional takes the same structure, which r²SCAN+rVV10 in our DFT code relaxed, mostly from a learned potential's proposal. Each element's binding energies are tied to one measured line, so the functionals' agreement on their size shows little, and it's their changes between members that test them. The runs have a frozen core, and on our test molecules r²SCAN's 2p shifts of Al, Si, P and S were on average 6 to 7% larger than all-electron PySCF's, by up to 0.6 eV, and some metals' were off by as large a share or more. A small shift whose initial- and final-state parts nearly cancel can be off by a larger one. A member with unlike atoms of an element gives the sort that its note names. Unless the quantity names an element, that atom can be of another element from one member to the next, as the one that binds comes first. Outside metals each face has its own zero, its vacuum level, so a change of binding energy between faces includes that of their potentials, and spectra wouldn't show it as it stands. Members can differ in their site and coverage, and their own records have the known errors."], "members": [{"member": "MoCl₅", "note": "2p3/2 of Cl in Cl3HMoO, bonded to Mo; its sort is unchecked against measurements", "r²SCAN": 204.63, "HSE06": 204.69, "PBEsol": 204.63}, {"member": "MoOCl₄", "note": "2p3/2 of Cl in Cl2HMoO2, bonded to Mo; its sort is unchecked against measurements", "r²SCAN": 204.41, "HSE06": 204.49, "PBEsol": 204.44}], "agreement": {"margin": 0.1, "all methods": {"on_each_member's_sign": {"agree": 2, "disagree": 0}, "on_each_pair's_order": {"agree": 1, "disagree": 0}}, "HSE06 against r²SCAN": {"on_each_member's_sign": {"agree": 2, "disagree": 0}, "on_each_pair's_order": {"agree": 1, "disagree": 0}, "mean_difference": 0.07, "mean_absolute_difference_as_percent_of_the_mean_size": 0.0, "mean_absolute_difference_in_changes_between_members_as_percent_of_their_mean_size": 9.1}, "PBEsol against r²SCAN": {"on_each_member's_sign": {"agree": 2, "disagree": 0}, "on_each_pair's_order": {"agree": 1, "disagree": 0}, "mean_difference": 0.015, "mean_absolute_difference_as_percent_of_the_mean_size": 0.0, "mean_absolute_difference_in_changes_between_members_as_percent_of_their_mean_size": 13.6}}}, {"quantity": "O 1s binding energy from the clean face's vacuum level, in eV", "methods_and_checks": ["Plane-wave PAW DFT in VASP 6.6.1, as the difference of total energies with and without a core hole, corrected on a surface for the hole's periodic images. Each functional takes the same structure, which r²SCAN+rVV10 in our DFT code relaxed, mostly from a learned potential's proposal. Each element's binding energies are tied to one measured line, so the functionals' agreement on their size shows little, and it's their changes between members that test them. The runs have a frozen core, and on our test molecules r²SCAN's 2p shifts of Al, Si, P and S were on average 6 to 7% larger than all-electron PySCF's, by up to 0.6 eV, and some metals' were off by as large a share or more. A small shift whose initial- and final-state parts nearly cancel can be off by a larger one. A member with unlike atoms of an element gives the sort that its note names. Unless the quantity names an element, that atom can be of another element from one member to the next, as the one that binds comes first. Outside metals each face has its own zero, its vacuum level, so a change of binding energy between faces includes that of their potentials, and spectra wouldn't show it as it stands. Members can differ in their site and coverage, and their own records have the known errors."], "members": [{"member": "MoCl₅", "note": "1s of O in Cl3HMoO, bonded to H and Mo; its sort is unchecked against measurements", "r²SCAN": 537.79, "HSE06": 537.82, "PBEsol": 537.78}, {"member": "MoOCl₄", "note": "1s of O in Cl2HMoO2, bonded to H and Mo; its sort is unchecked against measurements", "r²SCAN": 537.49, "HSE06": 537.53, "PBEsol": 537.48}], "agreement": {"margin": 0.1, "all methods": {"on_each_member's_sign": {"agree": 2, "disagree": 0}, "on_each_pair's_order": {"agree": 1, "disagree": 0}}, "HSE06 against r²SCAN": {"on_each_member's_sign": {"agree": 2, "disagree": 0}, "on_each_pair's_order": {"agree": 1, "disagree": 0}, "mean_difference": 0.035, "mean_absolute_difference_as_percent_of_the_mean_size": 0.0, "mean_absolute_difference_in_changes_between_members_as_percent_of_their_mean_size": 3.3}, "PBEsol against r²SCAN": {"on_each_member's_sign": {"agree": 2, "disagree": 0}, "on_each_pair's_order": {"agree": 1, "disagree": 0}, "mean_difference": -0.01, "mean_absolute_difference_as_percent_of_the_mean_size": 0.0, "mean_absolute_difference_in_changes_between_members_as_percent_of_their_mean_size": 0.0}}}, {"quantity": "shift from the substrate's own line, of a surface atom that the species has changed, in eV", "methods_and_checks": ["Plane-wave PAW DFT in VASP 6.6.1, as the difference of total energies with and without a core hole, corrected on a surface for the hole's periodic images. Each functional takes the same structure, which r²SCAN+rVV10 in our DFT code relaxed, mostly from a learned potential's proposal. Each element's binding energies are tied to one measured line, so the functionals' agreement on their size shows little, and it's their changes between members that test them. The runs have a frozen core, and on our test molecules r²SCAN's 2p shifts of Al, Si, P and S were on average 6 to 7% larger than all-electron PySCF's, by up to 0.6 eV, and some metals' were off by as large a share or more. A small shift whose initial- and final-state parts nearly cancel can be off by a larger one. A member with unlike atoms of an element gives the sort that its note names. Unless the quantity names an element, that atom can be of another element from one member to the next, as the one that binds comes first. Outside metals each face has its own zero, its vacuum level, so a change of binding energy between faces includes that of their potentials, and spectra wouldn't show it as it stands. Members can differ in their site and coverage, and their own records have the known errors."], "members": [{"member": "MoCl₅", "note": "1s of surface O bonded to Si, and to Mo of the species; its sort is unchecked against measurements", "r²SCAN": 0.35, "HSE06": 0.41, "PBEsol": 0.36}, {"member": "MoOCl₄", "note": "1s of surface O bonded to Si, and to Mo of the species; its sort is unchecked against measurements", "r²SCAN": -0.56, "HSE06": -0.53, "PBEsol": -0.5}], "agreement": {"margin": 0.1, "all methods": {"on_each_member's_sign": {"agree": 2, "disagree": 0}, "on_each_pair's_order": {"agree": 1, "disagree": 0}}, "HSE06 against r²SCAN": {"on_each_member's_sign": {"agree": 2, "disagree": 0}, "on_each_pair's_order": {"agree": 1, "disagree": 0}, "mean_difference": 0.045, "mean_absolute_difference_as_percent_of_the_mean_size": 9.9, "mean_absolute_difference_in_changes_between_members_as_percent_of_their_mean_size": 3.3}, "PBEsol against r²SCAN": {"on_each_member's_sign": {"agree": 2, "disagree": 0}, "on_each_pair's_order": {"agree": 1, "disagree": 0}, "mean_difference": 0.035, "mean_absolute_difference_as_percent_of_the_mean_size": 7.7, "mean_absolute_difference_in_changes_between_members_as_percent_of_their_mean_size": 5.5}}}]}